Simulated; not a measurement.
{"material": "NiAl(110) on Sr-ended SrZrO₃(101) (orthorhombic perovskite structure)", "family": "metal films on oxides and halides", "design": {"metal": "NiAl(110)", "substrate": "SrZrO3(101):Sr"}, "interface": "NiAl(110) on Sr-ended SrZrO₃(101) (orthorhombic perovskite structure)", "metal_structure": "caesium chloride", "model": "A clean film on a clean face, at 0 K. It is strained to a common cell with at least six of its atoms to a layer, and never to a smaller one or a multiple of that, even where the two lattices match, so it usually meets the face at many different sites. The work of adhesion is the work to part them, or twice the metal's surface energy if that is less. The contact angle follows from it by the Young–Dupré equation.", "method": "r²SCAN+rVV10 with PAW at 450 eV, in the DFT code. The learned potential PET-MAD searched for the face's reconstruction and the film's placing, and DFT relaxed the lowest that it found, with the ceramic's lower half held and the film's outer layers rigid. There is no dipole correction. Each material's crystal and surface energy, and an insulator's band edges, were calculated once beforehand, and aren't among this design's timed runs.", "check_against_measurements": {"summary": "The work of adhesion was compared with published wetting, mostly read at second hand (Harding 1970, Ogino 1973, Li 1992, Gladkikh 2015, and others). Nearly all is of liquid drops, whose works were divided by 0.78, the median ratio of the liquids' measured tensions to the calculated surface energies. On 46 pairs, changes were 0.73 J/m² off, against 0.84 for predicting none, but changes of substrate alone were no better than predicting none, and Fe, Co and Ni on silica came out about 1 J/m² too low. So the least change is supported only for a change of metal. A single contact angle, fitted to all pairs, does better, at 0.60. Pairs that reacted in the laboratory were left out, though some are allowed here, such as Ti on MgO. The angle was not scored, and the height and the barrier are unchecked. Three pairs that were found later, on Y₂O₃ and BaTiO₃, were missed by 0.4 to 0.6 J/m², and leave those figures nearly as they are. Only 16 of the listed crystals were compared, so the rest are unchecked, as are films of Sb, Bi and compounds.", "properties": {"work of adhesion": {"bar": "missed, with an error in a change of 0.73 J/m² where at most 0.45 was allowed, and 73% of signs right where 80% were needed", "least_change_taken_as_resolved": "0.8 J/m²"}}, "failed": {"a work of adhesion's change between two substrates": "an error in a change of 0.68 J/m², against a bar of 0.45 and 0.60 for predicting no change"}}, "warnings": ["This face's ending names its highest atoms, or an ionic crystal's highest cation, which needn't make up its whole outer plane.", "The film is perfectly ordered, and none of its elements is let gather at a face. Its contact angle is only formal."], "work_of_adhesion_J_per_m2": 1.51, "work_to_part_J_per_m2": 1.51, "work_to_part_before_sides_relax_J_per_m2": 2.2, "work_to_part_by_PET_MAD_J_per_m2": 1.2, "given_back_as_sides_relax_J_per_m2": {"film": 0.48, "ceramic": 0.21}, "contact_angle_degrees": 104, "metal_surface_energy_J_per_m2": 2.0, "ceramic_surface_energy_mean_of_both_faces_J_per_m2": 1.44, "first_layer_above_highest_ceramic_atom_angstrom": 2.39, "first_layer_to_nearest_ceramic_atom": {"Al–Sr": {"least_angstrom": 3.3, "mean_angstrom": 3.33, "film_atoms": 6, "film_atoms_near_the_least": 6, "near_means_within_angstrom": 0.35}, "Al–O": {"least_angstrom": 1.9, "mean_angstrom": 2.47, "film_atoms": 6, "film_atoms_near_the_least": 4, "near_means_within_angstrom": 0.35}, "Al–Zr": {"least_angstrom": 3.98, "mean_angstrom": 4.36, "film_atoms": 6, "film_atoms_near_the_least": 4, "near_means_within_angstrom": 0.35}, "Ni–Sr": {"least_angstrom": 2.87, "mean_angstrom": 3.03, "film_atoms": 6, "film_atoms_near_the_least": 6, "near_means_within_angstrom": 0.35}, "Ni–O": {"least_angstrom": 3.44, "mean_angstrom": 3.55, "film_atoms": 6, "film_atoms_near_the_least": 6, "near_means_within_angstrom": 0.35}, "Ni–Zr": {"least_angstrom": 5.13, "mean_angstrom": 5.27, "film_atoms": 6, "film_atoms_near_the_least": 5, "near_means_within_angstrom": 0.35}}, "in_the_top_angstrom_of_a_cell_of_the_bare_face": "4 O and 4 Sr", "area_angstrom2": 67.2, "film_principal_strains": [0.0131, -0.043], "angle_as_laid_between_film_shortest_in_plane_bond_and_face_shortest_repeat_degrees": 33.7, "k_mesh": [3, 3, 1], "electron_barrier_with_HSE06_edges_eV": 1.14, "ceramic_HSE06_gap_on_its_mesh_eV": 5.34, "barrier_range_over_the_middle_atoms_eV": 0.6, "barrier_definition": "The bulk's HSE06 conduction edge, lined up on the electrostatic potential at the slab's middle atoms, less the slab's r²SCAN+rVV10 Fermi level. The range is the span of those atoms' line-ups. That span is between single sites of a thin, relaxed slab, and isn't the mean's error. In 173 test designs the innermost atoms alone moved the mean by at most about 0.25 eV.", "bulk_HSE06_and_r2SCAN_edges_seconds_on_16_CPUs": 61, "crystals": ["SrZrO₃ is indexed in Pnma, with a = 5.824 Å, b = 8.187 Å, c = 5.776 Å, as DFT relaxed it. It started from the Crystallography Open Database's entry 1528398, which PET-MAD relaxed first.", "NiAl is indexed in Pm-3m, with a = 2.857 Å, as DFT relaxed it. It started from the Crystallography Open Database's entry 9008802, which PET-MAD relaxed first."], "structure_relaxed_by_PET_MAD": {"cell_angstrom": [[0.0, -8.187, 0.0], [8.203, 0.0, 0.0], [0.0, 0.0, 26.24]], "elements": ["Sr", "Sr", "O", "O", "O", "O", "Sr", "Sr", "O", "O", "O", "O", "Zr", "Zr", "Zr", "Zr", "O", "O", "O", "O", "Sr", "Sr", "O", "O", "O", "O", "Sr", "Sr", "O", "O", "O", "O", "Zr", "Zr", "Zr", "Zr", "O", "O", "O", "O", "Al", "Al", "Al", "Al", "Al", "Al", "Ni", "Ni", "Ni", "Ni", "Ni", "Ni", "Al", "Al", "Al", "Al", "Al", "Al", "Ni", "Ni", "Ni", "Ni", "Ni", "Ni", "Al", "Al", "Al", "Al", "Al", "Al", "Ni", "Ni", "Ni", "Ni", "Ni", "Ni", "Al", "Al", "Al", "Al", "Al", "Al", "Ni", "Ni", "Ni", "Ni", "Ni", "Ni"], "positions_angstrom": [[6.189, -6.141, 11.794], [1.987, -6.141, 11.988], [4.54, -3.954, 12.054], [4.539, -0.141, 12.055], [7.876, -4.257, 12.06], [7.878, -8.026, 12.061], [2.218, -2.047, 11.882], [6.27, -2.046, 11.753], [0.225, -2.046, 10.305], [2.104, -4.294, 10.338], [2.105, -7.989, 10.338], [4.346, -6.14, 10.112], [0.063, -0.028, 10.001], [0.063, -4.065, 10.001], [4.162, -8.196, 10.0], [4.161, -4.084, 10.0], [3.866, -2.047, 9.801], [6.212, -3.889, 9.666], [6.212, -0.206, 9.667], [8.113, -6.141, 9.725], [2.035, -6.141, 8.07], [6.082, -6.141, 8.014], [0.383, -3.769, 7.916], [0.383, -0.325, 7.916], [3.889, -4.418, 7.914], [3.889, -7.863, 7.914], [6.393, -2.047, 7.815], [2.253, -2.051, 7.576], [4.343, -2.051, 6.148], [6.255, -4.208, 6.286], [6.254, -8.082, 6.282], [0.217, -6.143, 6.198], [4.196, -8.124, 5.964], [0.126, -0.016, 5.985], [0.12, -4.082, 5.985], [4.192, -4.167, 5.963], [8.1, -2.052, 5.69], [2.16, -3.95, 5.731], [2.164, -0.163, 5.724], [4.224, -6.146, 5.5], [7.68, -8.156, 13.933], [7.679, -12.317, 13.933], [10.313, -8.195, 14.715], [10.313, -12.279, 14.715], [12.946, -8.229, 13.93], [12.947, -12.244, 13.93], [6.231, -10.235, 14.668], [6.19, -6.142, 14.68], [8.895, -10.237, 14.696], [8.909, -6.143, 14.758], [11.711, -10.237, 14.744], [11.733, -6.143, 14.709], [7.57, -10.239, 16.673], [7.558, -6.145, 16.682], [10.304, -10.239, 16.69], [10.322, -6.145, 16.694], [13.066, -10.239, 16.673], [13.057, -6.145, 16.682], [6.212, -8.193, 16.586], [6.212, -12.286, 16.586], [8.909, -8.19, 16.68], [8.91, -12.287, 16.68], [11.718, -8.195, 16.679], [11.717, -12.284, 16.679], [7.579, -8.193, 18.72], [7.579, -12.287, 18.72], [10.314, -8.193, 18.72], [10.314, -12.287, 18.72], [13.048, -8.193, 18.72], [13.048, -12.287, 18.72], [6.212, -10.24, 18.72], [6.212, -6.147, 18.72], [8.946, -10.24, 18.72], [8.946, -6.147, 18.72], [11.681, -10.24, 18.72], [11.681, -6.147, 18.72], [7.579, -10.24, 20.74], [7.579, -6.147, 20.74], [10.314, -10.24, 20.74], [10.314, -6.147, 20.74], [13.048, -10.24, 20.74], [13.048, -6.147, 20.74], [6.212, -8.193, 20.74], [6.212, -12.287, 20.74], [8.946, -8.193, 20.74], [8.946, -12.287, 20.74], [11.681, -8.193, 20.74], [11.681, -12.287, 20.74]]}, "structure_relaxed_by_DFT": {"cell_angstrom": [[0.0, -8.187, 0.0], [8.203, 0.0, 0.0], [0.0, 0.0, 26.24]], "elements": ["Sr", "Sr", "O", "O", "O", "O", "Sr", "Sr", "O", "O", "O", "O", "Zr", "Zr", "Zr", "Zr", "O", "O", "O", "O", "Sr", "Sr", "O", "O", "O", "O", "Sr", "Sr", "O", "O", "O", "O", "Zr", "Zr", "Zr", "Zr", "O", "O", "O", "O", "Al", "Al", "Al", "Al", "Al", "Al", "Ni", "Ni", "Ni", "Ni", "Ni", "Ni", "Al", "Al", "Al", "Al", "Al", "Al", "Ni", "Ni", "Ni", "Ni", "Ni", "Ni", "Al", "Al", "Al", "Al", "Al", "Al", "Ni", "Ni", "Ni", "Ni", "Ni", "Ni", "Al", "Al", "Al", "Al", "Al", "Al", "Ni", "Ni", "Ni", "Ni", "Ni", "Ni"], "positions_angstrom": [[6.189, -6.142, 11.791], [1.959, -6.141, 11.997], [4.555, -3.946, 12.041], [4.555, -0.151, 12.041], [7.862, -4.26, 12.051], [7.862, -8.025, 12.052], [2.252, -2.048, 11.883], [6.286, -2.048, 11.746], [0.261, -2.047, 10.304], [2.11, -4.318, 10.337], [2.11, -7.965, 10.338], [4.385, -6.141, 10.092], [0.066, -0.029, 10.005], [0.066, -4.066, 10.004], [4.168, -8.198, 9.997], [4.168, -4.085, 9.997], [3.852, -2.047, 9.782], [6.218, -3.865, 9.657], [6.218, -0.23, 9.657], [8.099, -6.141, 9.719], [2.035, -6.141, 8.07], [6.082, -6.141, 8.014], [0.383, -3.769, 7.916], [0.383, -0.325, 7.916], [3.889, -4.418, 7.914], [3.889, -7.863, 7.914], [6.393, -2.047, 7.815], [2.253, -2.051, 7.576], [4.343, -2.051, 6.148], [6.255, -4.208, 6.286], [6.254, -8.082, 6.282], [0.217, -6.143, 6.198], [4.196, -8.124, 5.964], [0.126, -0.016, 5.985], [0.12, -4.082, 5.985], [4.192, -4.167, 5.963], [8.1, -2.052, 5.69], [2.16, -3.95, 5.731], [2.164, -0.163, 5.724], [4.224, -6.146, 5.5], [7.669, -8.156, 13.944], [7.669, -12.316, 13.944], [10.312, -8.194, 14.684], [10.312, -12.279, 14.684], [12.951, -8.229, 13.932], [12.951, -12.244, 13.933], [6.235, -10.237, 14.644], [6.182, -6.143, 14.657], [8.894, -10.236, 14.674], [8.907, -6.143, 14.741], [11.709, -10.237, 14.722], [11.734, -6.143, 14.687], [7.567, -10.238, 16.635], [7.553, -6.144, 16.643], [10.302, -10.238, 16.651], [10.322, -6.144, 16.655], [13.068, -10.238, 16.632], [13.056, -6.144, 16.645], [6.21, -8.192, 16.544], [6.21, -12.284, 16.544], [8.899, -8.188, 16.634], [8.899, -12.287, 16.634], [11.724, -8.194, 16.634], [11.724, -12.282, 16.634], [7.577, -8.193, 18.673], [7.577, -12.286, 18.673], [10.312, -8.193, 18.673], [10.312, -12.286, 18.673], [13.046, -8.193, 18.673], [13.046, -12.286, 18.673], [6.21, -10.24, 18.673], [6.21, -6.146, 18.673], [8.944, -10.24, 18.673], [8.944, -6.146, 18.673], [11.679, -10.24, 18.673], [11.679, -6.146, 18.673], [7.577, -10.24, 20.694], [7.577, -6.146, 20.694], [10.312, -10.24, 20.694], [10.312, -6.146, 20.694], [13.046, -10.24, 20.694], [13.046, -6.146, 20.694], [6.21, -8.193, 20.694], [6.21, -12.286, 20.694], [8.944, -8.193, 20.694], [8.944, -12.286, 20.694], [11.679, -8.193, 20.694], [11.679, -12.286, 20.694]]}, "run_times": ["search of a film's placings with PET-MAD (88 atoms): 140 s on 16 vCPUs (AMD EPYC).", "r²SCAN+rVV10 relaxation of a slab, 5 runs (40 to 88 atoms): 65 to 186 s each on 16 vCPUs (AMD EPYC, Intel Xeon).", "r²SCAN+rVV10 levels of a slab (88 atoms): 39 s on 16 vCPUs (AMD EPYC)."]}